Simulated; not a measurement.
{"formula": "BaYAuTe3", "space_group": "P2_1/m", "property": "orbital make-up of the electronic states", "method": {"name": "r²SCAN+rVV10, with Löwdin's projections of the states", "program": "our DFT code", "known_error": "In our tests on 61 crystals, our DFT code and VASP agreed within 0.05 eV on a centre and 1 point on a share nine times in ten, but another choice of orbitals often changes a share by 10 to 60% of itself, and typically moves a centre by 0.1 eV, or by 0.3 for an early metal's d and 0.7 for a metal's p."}, "notes": ["Our DFT code projects the states on free atoms' orbitals, made orthogonal by Löwdin's method, and our own script averages over energy, so counts and shares are approximate.", "A shell's centre is the mean energy of the middle 80% of its filled states, over all its element's atoms, and its marks are the means around their 10% and 90% points. Its count includes its share of the bonds, so a formally empty shell has one too.", "Energies are from the valence-band top, and states are counted down to −12 eV, or −17 for Ba 5p, Y 4d, Te 5s and Te 5p. A shell may have gaps between its marks, so its centre is a mean and needn't be a level. Weight in a distant band can pull a mark far out, and the centre too.", "The shares of the highest filled and the lowest empty state are means over any states that are degenerate with them. Those within 0.3 eV can differ, since a flatter band nearby can outweigh that state.", "The rest of the states lies in shells that aren't named, such as most elements' outer s, or in no orbital, as between the atoms. Most metals' empty p shells aren't projected on, so their neighbours' counts and shares take in part of that weight.", "The empty d shell of Ba is projected on for the shares, and not for the counts.", "The d shells of Ba and Y are wide enough to take in part of the neighbours' states, so their weight in the filled states can be too high.", "These states are calculated without spin–orbit coupling, which would split Au 5d, Ba 5p and Te 5p.", "The remaining notes are on the crystal's structure and ground state.", "Without spin–orbit coupling, a narrow gap in r²SCAN+rVV10 of a compound of Sb, Te, Hg or Tl can be too wide as well as too narrow."], "caution": "The crystal's structure or ground state is in some doubt; see the notes after the results.", "values": {"filled_shells": {"Ba 5p": {"electrons_per_atom": 6.0, "centre_eV": -13.71, "lower_mark_eV": -13.9, "upper_mark_eV": -13.0}, "Y 4d": {"electrons_per_atom": 1.9, "centre_eV": null, "lower_mark_eV": null, "upper_mark_eV": -1.5}, "Au 5d": {"electrons_per_atom": 9.8, "centre_eV": -4.11, "lower_mark_eV": -5.2, "upper_mark_eV": -2.0}, "Te 5s": {"electrons_per_atom": 1.8, "centre_eV": -11.08, "lower_mark_eV": -11.7, "upper_mark_eV": -9.3}, "Te 5p": {"electrons_per_atom": 4.8, "centre_eV": -2.57, "lower_mark_eV": -4.7, "upper_mark_eV": -1.1}}, "shares_within_0.3_eV_of_the_valence_band_top_percent": {"Te 5p": 67, "Au 5d": 21, "Ba 5d": 6, "Y 4d": 4, "the rest": 2}, "shares_within_0.3_eV_of_the_conduction_band_bottom_percent": {"Y 4d": 51, "Ba 5d": 31, "Te 5p": 8, "Au 5d": 1, "Te 5s": 1, "the rest": 8}, "shares_of_the_highest_filled_state_percent": {"Te 5p": 74, "Au 5d": 19, "Ba 5d": 4, "Y 4d": 2, "the rest": 1}, "shares_of_the_lowest_empty_state_percent": {"Y 4d": 48, "Ba 5d": 36, "Te 5p": 6, "Au 5d": 1, "Te 5s": 1, "the rest": 8}}, "structure": {"cell": {"a": 9.077, "b": 4.457, "c": 10.056, "beta": 105.08}, "sites": [["Ba", "2e", 0.1985, 0.25, 0.256], ["Y", "2e", 0.6796, 0.25, 0.1608], ["Au", "2e", 0.0823, 0.25, 0.5861], ["Te", "2e", 0.0978, 0.25, 0.8697], ["Te", "2e", 0.5565, 0.25, 0.8421], ["Te", "2e", 0.7471, 0.25, 0.4711]], "relaxed_in": "r²SCAN+rVV10", "starting_structure": "a calculated one from the Alexandria database"}, "ground_state": {"method": "r²SCAN+rVV10", "program": "our DFT code", "energy_above_hull_meV_per_atom": 18, "magnetic_order": "none"}, "notes_on_the_results": {"notes": ["Part of Y 4d lies far down, among the s bands, which pull its lower mark down to −9.6 eV, and can pull its centre too, which comes out at −3.17 eV, so neither is given as a value.", "The highest energy at which Ba 5p holds most of the states is −13.50 eV, and the next band begins 1.50 eV above that.", "The remaining notes are on the crystal's structure and ground state.", "The crystal lies 18 meV per atom above another structure of this formula, one from Alexandria in space group Cmcm."]}, "run_times": {"this_property": ["Our DFT code, r²SCAN+rVV10 single point with density of states, 2 runs (12 atoms, 84 k-points, 546-point k-mesh for the density of states): 38 to 42 s each on 16 vCPUs (AMD EPYC).", "Of these, the runs added for the analysis of the shells (methods run: r²SCAN+rVV10) used 10 vCPU-minutes.", "Of these, the runs added for the analysis of the band edges (methods run: r²SCAN+rVV10) used 11 vCPU-minutes.", "A calculation may also rest on runs that weren't added for it."]}}